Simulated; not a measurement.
{"formula": "TmAu3Al7", "space_group": "R-3c", "property": "Bader charges", "method": {"name": "r²SCAN, with Bader's analysis of the density", "program": "our DFT code", "known_error": "In our tests on ten compounds of lanthanides with 4f in the core, our DFT code's charge on the lanthanide was 0.03 to 0.08 e higher than VASP's, and no other element's differed by more."}, "notes": ["Sites are numbered by element in the order of the structure's list, and are given only where an element's atoms differ by 0.05 e or more.", "A Bader charge is not an oxidation state: in a salt it's usually smaller, and in an alloy it also counts how the atoms share the space.", "Our own script averages the atoms' charges, and gives any maximum of the density on a bond between two like atoms of a non-metal or metalloid to those atoms.", "Electrons between the atoms, as in an electride, count as an atom's unless the density has a maximum there.", "The values leave out spin–orbit coupling.", "The remaining notes are on the crystal's structure and ground state.", "Tm is calculated as trivalent, with its 4f electrons held in the core, so their moment and levels are left out. Its PAW file is pslibrary's, regenerated with an added f projector that was set by agreement with VASP.", "The ground state's values with spin–orbit coupling are our DFT code's without it, plus the changes that VASP finds in r²SCAN, since our DFT code can't add it with our PAW files that hold 4f electrons in the core."], "structure": {"cell": {"a": 8.026, "c": 20.908}, "sites": [["Tm", "6b", 0, 0, 0], ["Au", "18e", 0.3261, 0, 0.25], ["Al", "6a", 0, 0, 0.25], ["Al", "36f", 0.0099, 0.2052, 0.1372]], "relaxed_in": "r²SCAN", "starting_structure": "a measured one from the Crystallography Open Database"}, "values": {"mean_charges_e": {"Tm": 1.66, "Au": -3.77, "Al": 1.38}, "charges_of_unlike_sites_e": {"Al1": 1.29, "Al2": 1.39}, "mean_basin_volumes_Å3": {"Tm": 16.0, "Au": 36.1, "Al": 10.0}}, "ground_state": {"method": "r²SCAN", "program": "our DFT code", "energy_above_hull_meV_per_atom": 0, "magnetic_order_without_4f_moments": "none"}, "run_times": {"this_property": ["Our DFT code, r²SCAN single point with Bader charges (22 atoms, 6×6×6 k-mesh): 32 s on 16 vCPUs (AMD EPYC)."]}}